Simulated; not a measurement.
{"formula": "Rb2GeF6", "space_group": "Fm-3m", "property": "elastic stiffness", "method": {"name": "r²SCAN, from the stresses under strains of about 1% with the atoms relaxed, at 0 K", "program": "dft", "known_error": "In our tests of r²SCAN on semiconductors and insulators without moments, the bulk modulus was typically 6% from the measured one (167 crystals), and the shear modulus 4%, mostly too high (57)."}, "notes": ["The constants are the independent ones, in Voigt's notation.", "The first three moduli are a polycrystal's, as Hill's means of Reuss's and Voigt's bounds, and they give the sound speeds and the Debye temperature. The hydrostatic bulk modulus is a single crystal's, in the limit of zero pressure. The minimum conductivity is Cahill's estimate of what vibrations alone would carry in the same solid fully disordered, at high temperature, and isn't the crystal's.", "An elastically stable crystal can still have unstable vibrations.", "The remaining notes are on the crystal's structure and ground state.", "The gap of a halide in r²SCAN is typically 25 to 35% too narrow, by our tests."], "values": {"bulk_modulus_GPa": 20.6, "shear_modulus_GPa": 9.0, "young_modulus_GPa": 23.6, "poisson_ratio": 0.31, "elastically_stable": true, "elastic_constants_GPa": {"C11": 31.9, "C12": 15.0, "C44": 9.4}, "density_g_per_cm3": 3.86, "hydrostatic_bulk_modulus_GPa": 20.6, "bulk_modulus_bounds_GPa": [20.6, 20.6], "shear_modulus_bounds_GPa": [9.0, 9.0], "universal_anisotropy_index": 0.0, "bulk_over_shear_modulus": 2.29, "young_moduli_along_x_y_z_GPa": [22.3, 22.3, 22.3], "linear_compressibilities_along_x_y_z_per_TPa": [16.2, 16.2, 16.2], "longitudinal_sound_speed_km_per_s": 2.91, "transverse_sound_speed_km_per_s": 1.53, "mean_sound_speed_km_per_s": 1.71, "debye_temperature_K": 198, "minimum_lattice_thermal_conductivity_W_per_m_K": 0.5}, "structure": {"cell": {"a": 8.508}, "sites": [["Rb", "8c", 0.25, 0.25, 0.25], ["Ge", "4a", 0, 0, 0], ["F", "24e", 0.2122, 0, 0]], "relaxed_in": "r²SCAN", "starting_structure": "a calculated one from the Materials Project"}, "ground_state": {"method": "r²SCAN", "program": "dft", "energy_above_hull_meV_per_atom": 0, "magnetic_order": "none"}, "run_times": {"this_property": ["r²SCAN relaxation in a fixed cell for the elastic constants, 3 runs (9 atoms, 5×5×5 k-mesh): from 6 s (1 step) to 14 s (3 steps) on 4 vCPUs (AMD EPYC), summing to 34 s."]}}